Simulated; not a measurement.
{"formula": "K2CdSb(SH)S3", "space_group": "P-1", "property": "orbital make-up of the electronic states", "method": {"name": "r²SCAN+rVV10, with Löwdin's projections of the states", "program": "our DFT code", "known_error": "In our tests on 61 crystals, our DFT code and VASP agreed within 0.05 eV on a centre and 1 point on a share nine times in ten, but another choice of orbitals often changes a share by 10 to 60% of itself, and typically moves a centre by 0.1 eV, or by 0.3 for an early metal's d and 0.7 for a metal's p."}, "notes": ["Our DFT code projects the states on free atoms' orbitals, made orthogonal by Löwdin's method, and our own script averages over energy, so counts and shares are approximate.", "A shell's centre is the mean energy of the middle 80% of its filled states, over all its element's atoms, and its marks are the means around their 10% and 90% points. Its count includes its share of the bonds, so a formally empty shell has one too.", "In our tests against measurement (in arXiv:1505.05245 and arXiv:2007.11150), r²SCAN put the d states of Zn and Cd 1.6 to 3.2 eV too high.", "Energies are from the valence-band top, and states are counted down to −12 eV, or −17 for K 3p, Cd 4d, Sb 5s, Sb 5p and S 3p. A shell may have gaps between its marks, so its centre is a mean and needn't be a level. Weight in a distant band can pull a mark far out, and the centre too.", "The shares of the highest filled and the lowest empty state are means over any states that are degenerate with them. Those within 0.3 eV can differ, since a flatter band nearby can outweigh that state.", "The rest of the states lies in shells that aren't named, such as most elements' outer s, or in no orbital, as between the atoms. Most metals' empty p shells aren't projected on, so their neighbours' counts and shares take in part of that weight.", "These states are calculated without spin–orbit coupling, which would split Sb 5p.", "The remaining notes are on the crystal's structure and ground state.", "The gap in r²SCAN+rVV10 is typically 20 to 30% too narrow, by our tests."], "values": {"filled_shells": {"K 3p": {"electrons_per_atom": 6.0, "centre_eV": -12.87, "lower_mark_eV": -13.1, "upper_mark_eV": -12.5}, "Cd 4d": {"electrons_per_atom": 10.0, "centre_eV": -7.45, "lower_mark_eV": -7.8, "upper_mark_eV": -7.0}, "Sb 5s": {"electrons_per_atom": 1.7, "centre_eV": -8.1, "lower_mark_eV": -13.2, "upper_mark_eV": -1.5}, "Sb 5p": {"electrons_per_atom": 2.6, "centre_eV": null, "lower_mark_eV": null, "upper_mark_eV": -0.7}, "H 1s": {"electrons_per_atom": 0.5, "centre_eV": -4.62, "lower_mark_eV": -5.8, "upper_mark_eV": -3.8}, "S 3p": {"electrons_per_atom": 4.9, "centre_eV": -1.7, "lower_mark_eV": -4.6, "upper_mark_eV": -0.3}}, "shares_within_0.3_eV_of_the_valence_band_top_percent": {"S 3p": 82, "Sb 5p": 8, "Sb 5s": 5, "Cd 4d": 1, "the rest": 3}, "shares_within_0.3_eV_of_the_conduction_band_bottom_percent": {"Sb 5p": 46, "S 3p": 28, "Sb 5s": 1, "H 1s": 1, "the rest": 24}, "shares_of_the_highest_filled_state_percent": {"S 3p": 78, "Sb 5p": 9, "Sb 5s": 9, "Cd 4d": 1, "the rest": 3}, "shares_of_the_lowest_empty_state_percent": {"Sb 5p": 47, "S 3p": 26, "Sb 5s": 3, "the rest": 25}}, "structure": {"cell": {"a": 7.195, "b": 7.477, "c": 8.756, "alpha": 77.16, "beta": 88.62, "gamma": 87.39}, "sites": [["K", "2i", 0.203, 0.1533, 0.0564], ["K", "2i", 0.2613, 0.8798, 0.5741], ["Cd", "2i", 0.2591, 0.6157, 0.2042], ["Sb", "2i", 0.2605, 0.3786, 0.6146], ["H", "2i", 0.3842, 0.6365, 0.8766], ["S", "2i", 0.0012, 0.1841, 0.7065], ["S", "2i", 0.2064, 0.602, 0.9217], ["S", "2i", 0.3133, 0.2923, 0.362], ["S", "2i", 0.4892, 0.1658, 0.7631]], "relaxed_in": "r²SCAN+rVV10", "starting_structure": "a calculated one from the Open Quantum Materials Database"}, "ground_state": {"method": "r²SCAN+rVV10", "program": "our DFT code", "energy_above_hull_meV_per_atom": 0, "magnetic_order": "none"}, "notes_on_the_results": {"notes": ["Part of Sb 5p lies far down, among the s bands, which pull its lower mark down to −11.5 eV, and can pull its centre too, which comes out at −3.69 eV, so neither is given as a value.", "The highest energy at which K 3p holds most of the states is −12.55 eV, with no empty range between that and the next filled states."]}, "run_times": {"this_property": ["Our DFT code, r²SCAN+rVV10 single point with density of states (18 atoms, 48 k-points, 448-point k-mesh for the density of states): 59 s on 16 vCPUs (AMD EPYC)."]}}